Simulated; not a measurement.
{"formula": "SrSe", "space_group": "Fm-3m", "property": "the optical frequencies, with the atoms that move in each", "method": {"name": "lattice dynamics at Γ, starting from the crystal as relaxed in AM05", "program": "VASP 6.6.1", "run_in": "AM05", "as_run": ["VASP calculated the vibrations at Γ from displacements in AM05, for the relaxed crystal."], "in_general": "The harmonic frequencies at the zone centre of the primitive cell are calculated in the ground state's own method and magnetic order, for a metal or an insulator. They leave out the longitudinal shift, anharmonicity and the rest of the zone, so they can't show that a crystal is stable. Against 15 or more crystals' measurements, r²SCAN's and HSE06's highest frequency was typically 2 or 3% off, more if soft. Our DFT code gives the force constants, or VASP the forces on displaced atoms, from which our own scripts take them. The scripts impose the crystal's symmetry and the acoustic sum rule, and find the modes."}, "notes": ["VASP calculated the vibrations at Γ from displacements in AM05, for the relaxed crystal."], "values": {"lowest_optical_vibration_at_Γ_in_cm⁻¹": 131, "highest_vibration_at_Γ_without_the_longitudinal_shift_in_cm⁻¹": 131}, "structure": {"cell": {"a": 6.228}, "sites": [["Sr", "4a", 0, 0, 0], ["Se", "4b", 0.5, 0.5, 0.5]], "relaxed_in": "AM05", "starting_structure": "a measured one from the Crystallography Open Database"}, "notes_on_the_results": {"notes": ["Optical vibrations at Γ in cm⁻¹: 131 (×3). Its kinetic energy is 53% Se and 47% Sr. In a polar crystal these are the transverse frequencies.", "Each element's frequency in cm⁻¹, if one of its atoms moved in every primitive cell, all in step, with the other atoms held, as a root mean square over sites and directions: Sr 90 and Se 95. The root mean square of all the frequencies at Γ, with the three acoustic ones as zero, is 93 cm⁻¹."]}, "run_times": {"this_calculation": ["VASP, AM05 forces in one displaced cell for Γ phonons, 2 runs (2 atoms, 6×6×6 k-mesh): 15 to 21 s each on 16 vCPUs (Intel Xeon)."]}}